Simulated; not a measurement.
{"formula": "C5H11NO2S", "space_group": "C2/c", "property": "effective masses", "method": {"name": "r²SCAN+rVV10 without spin–orbit coupling or phonons, as the bare bands' conductivity masses, averaged over each edge's carriers at 300 K", "program": "The DFT code and BoltzTraP2 26.3.1"}, "notes": ["A carrier's mass is the harmonic mean over directions.", "The distance to the next band is the least at one k-point, among the states within 0.1 eV of the edge.", "Values are capped at 50 mₑ. A heavier mass is only rough, and the interpolation's noise can make it far too light.", "Coordinates of k are in the reciprocal axes of the conventional cell.", "The remaining notes are on the crystal's structure and ground state.", "In a crystal of molecules, the gap in r²SCAN+rVV10 was typically 35 to 45% narrower than by G₀W₀ in our tests."], "caution": "Some of these results are doubtful; see the notes after them.", "values": {"electron_mass_mₑ": 1.8, "electron_masses_by_direction_mₑ": {"along b": 1.0, "along c": 1.5, "normal to the bc plane": 18}, "electron_density_of_states_mass_mₑ": 1.8, "effective_density_of_conduction_states_at_300_K_per_cm3": 6.2e+19, "conduction_bottom_at": "zone-boundary point k = (1, 0, 0)", "distance_to_the_next_conduction_band_eV": 0.15, "hole_mass_mₑ": 5.0, "hole_masses_by_direction_mₑ": {"along b": 1.9, "along c": 17, "normal to the bc plane": "over 50"}, "hole_density_of_states_mass_mₑ": 5.7, "effective_density_of_valence_states_at_300_K_per_cm3": 3.4e+20, "valence_top_at": "zone-boundary point k = (0.5, 0.5, 0)", "distance_to_the_next_valence_band_eV": 0.0}, "structure": {"cell": {"a": 30.525, "b": 4.664, "c": 9.729, "beta": 92.97}, "sites": [["C", "8f", 0.0422, 0.1584, 0.1075], ["C", "8f", 0.1087, 0.1829, 0.928], ["C", "8f", 0.1292, 0.3201, 0.8047], ["C", "8f", 0.1738, 0.1928, 0.7739], ["C", "8f", 0.1943, 0.374, 0.6632], ["H", "8f", 0.0092, 0.2249, 0.1313], ["H", "8f", 0.0423, 0.073, 0.591], ["H", "8f", 0.0649, 0.2156, 0.1935], ["H", "8f", 0.1044, 0.0486, 0.4146], ["H", "8f", 0.1075, 0.2969, 0.7122], ["H", "8f", 0.1294, 0.2176, 0.0219], ["H", "8f", 0.1335, 0.4503, 0.3246], ["H", "8f", 0.171, 0.0291, 0.2394], ["H", "8f", 0.1962, 0.0316, 0.965], ["H", "8f", 0.2017, 0.3942, 0.9485], ["H", "8f", 0.236, 0.164, 0.8693], ["O", "8f", 0.1866, 0.3017, 0.5394], ["O", "8f", 0.2157, 0.4102, 0.2036], ["N", "8f", 0.2039, 0.1965, 0.8987], ["S", "8f", 0.0557, 0.3439, 0.9526]], "relaxed_in": "r²SCAN+rVV10", "starting_structure": "a measured one from the Crystallography Open Database"}, "ground_state": {"method": "r²SCAN+rVV10", "program": "dft", "energy_above_hull_meV_per_atom": 96, "magnetic_order": "none"}, "notes_on_the_results": {"notes": ["Holes, whose edge lies at the zone-boundary point k = (0.5, 0.5, 0): 1.85 mₑ along b, 17.0 along c and 8300 normal to the bc plane, with a harmonic mean of 5.01. Their density-of-states mass, with all bands and valleys, is 5.65 mₑ. At the edge's own wavevector, the next band lies 0.10 eV lower. Among the states within 0.1 eV of the edge, that vertical distance falls to zero."], "on_the_method": {"known_error": "We have no test on crystals of molecules or on bands as narrow as its holes', whose masses depend strongly on the functional, and whose real carriers often hop as small polarons."}}, "run_times": {"this_property": ["r²SCAN+rVV10 single point with band energies, 5 runs (80 atoms, 25 k-points): from 25 s (bands at 25 k-points) to 42 s (bands at 175 k-points) on 16 vCPUs, summing to 3.0 min.", "BoltzTraP2, band interpolation and Boltzmann transport (80 atoms, 8 bands, 313 irreducible k-points): 3 s on 4 vCPUs (AMD EPYC).", "Together these used 47 vCPU-minutes."]}}